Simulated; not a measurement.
{"formula": "C15H12O5", "space_group": "P-1", "property": "refractive index and optical absorption", "method": {"name": "r²SCAN+rVV10 by independent particles, moved to HSE06's gap, without excitons, local fields, phonons or spin–orbit coupling", "program": "dft", "known_error": "In our tests on three crystals of molecules or rare-gas atoms the refractive index was 6 to 9% too high, partly because their relaxed cells are denser than the measured ones."}, "notes": ["Local fields, which are strong in a molecule or a molecular ion, would lower the index most along its bonds, and can halve the birefringence, though they hardly changed a carbonate's.", "The onsets rest on HSE06's gap, which is too narrow in such crystals, and leave out excitons, which lower a real edge and so take back much of that error, or reverse it. In our two tests, that gap lay 0.3 and 0.4 eV above the measured edge of absorption.", "Coordinates of k are in the reciprocal axes of the conventional cell.", "The remaining notes are on the crystal's structure and ground state.", "In a crystal of molecules, the gap in r²SCAN+rVV10 was typically 35 to 45% narrower than by G₀W₀ in our tests."], "values": {"refractive_index_at_long_wavelengths": 1.87, "electronic_permittivity": 3.48, "refractive_index_at_589_nm": 1.96, "refractive_index_at_589_nm_by_polarisation": {"nearly perpendicular to the bc plane": 1.54, "at 45° from c": 2.04, "at 41° from b": 2.24}, "birefringence_at_long_wavelengths": 0.561, "birefringence_at_589_nm": 0.695, "abbe_number": 10, "onset_of_direct_absorption_at_1_per_μm_eV": 3.27, "onset_above_band_gap_eV": 0.03, "onset_of_direct_absorption_at_10_per_μm_eV": 3.3, "direct_absorption_at_589_nm_per_μm": 0, "efficiency_of_an_ideal_solar_cell_0.5_μm_thick_by_direct_absorption_percent": 2.4}, "structure": {"cell": {"a": 7.255, "b": 7.755, "c": 11.505, "alpha": 95.25, "beta": 95.29, "gamma": 115.59}, "sites": [["C", "2i", -0.0011, 0.2258, 0.4703], ["C", "2i", 0.1876, 0.147, 0.1271], ["C", "2i", 0.1876, 0.1475, 0.2478], ["C", "2i", 0.1989, 0.3115, 0.3186], ["C", "2i", 0.2104, 0.3107, 0.0791], ["C", "2i", 0.216, 0.4727, 0.2688], ["C", "2i", 0.2279, 0.4799, 0.1467], ["C", "2i", 0.2513, 0.4514, 0.9048], ["C", "2i", 0.2625, 0.4266, 0.7848], ["C", "2i", 0.2604, 0.6479, 0.0902], ["C", "2i", 0.2743, 0.6266, 0.9641], ["C", "2i", 0.2978, 0.5797, 0.7228], ["C", "2i", 0.3102, 0.7797, 0.8991], ["C", "2i", 0.3218, 0.7568, 0.7802], ["C", "2i", 0.4181, 0.7518, 0.4035], ["H", "2i", 0.0167, 0.2225, 0.5647], ["H", "2i", 0.0821, 0.6877, 0.5498], ["H", "2i", 0.088, 0.922, 0.5762], ["H", "2i", 0.18, 0.023, 0.0719], ["H", "2i", 0.2016, 0.9056, 0.2466], ["H", "2i", 0.2431, 0.2877, 0.7429], ["H", "2i", 0.3081, 0.5614, 0.6294], ["H", "2i", 0.3305, 0.9166, 0.9447], ["H", "2i", 0.3534, 0.8775, 0.7318], ["H", "2i", 0.3946, 0.8503, 0.4673], ["H", "2i", 0.4818, 0.1654, 0.6572], ["H", "2i", 0.4888, 0.6729, 0.4492], ["O", "2i", 0.1806, -0.0001, 0.3017], ["O", "2i", 0.202, 0.3135, 0.4377], ["O", "2i", 0.2178, 0.2965, 0.961], ["O", "2i", 0.2182, 0.6238, 0.3403], ["O", "2i", 0.2795, 0.8048, 0.141]], "relaxed_in": "r²SCAN+rVV10", "starting_structure": "a measured one from the Crystallography Open Database"}, "ground_state": {"method": "r²SCAN+rVV10", "program": "dft", "energy_above_hull_meV_per_atom": 258, "magnetic_order": "none"}, "notes_on_the_results": {"notes": ["Every transition is moved up by 0.69 eV, which makes the least direct gap 3.27 eV, as in HSE06. The band gap in HSE06 is 3.24 eV, and without phonons nothing is absorbed between the two.", "The transition across r²SCAN+rVV10's least direct gap, at a point near k = (0.09, −0.08, 0.38), is weak: its Kane energy 2|p|²/m is 0.61 eV, as a mean over polarisations. The first transition at that point whose mean Kane energy is 1 eV or more lies 0.59 eV higher. But absorption is strong just above that gap, so the transition across the least direct gap doesn't describe the edge.", "Some polarisation reaches 1 per μm at 3.27 eV, and at 3.47 eV all of them do, a spread of 0.20 eV. The first polarisation lies at 14° from b and the last at 46° from a, 90° apart.", "Up to 10 eV, the mean ε₂, smoothed by 0.1 eV, has peaks of 6.3 at 3.9 eV, 4.9 at 5.1 eV, 2.8 at 6.4 eV and 0.82 at 8.2 eV.", "The remaining notes are on the crystal's structure and ground state.", "Its volume ends 7% smaller than in the measured structure from which it began. The calculation leaves out thermal and zero-point expansion."]}, "run_times": {"this_property": ["HSE06 single point with band energies (64 atoms, 18 k-points, bands at 7 k-points): 34 s on 32 vCPUs (Intel Xeon).", "r²SCAN+rVV10 single point with independent-particle optics (64 atoms, 40 k-points, 248 bands, k·p interpolation between the k-points): 33 s on 16 vCPUs (AMD EPYC).", "r²SCAN+rVV10 single point with independent-particle optics (64 atoms, 40 k-points, 1 k-point for the optics, 87 empty bands): 40 s on 16 vCPUs (Intel Xeon).", "Together these used 38 vCPU-minutes."]}}